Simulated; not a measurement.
{"formula": "BaCuZnSi2", "space_group": "I-4m2", "property": "optical response and colour of a metal", "method": {"name": "r²SCAN", "program": "dft", "known_error": "In our tests on 21 metals, its reflectance near 633 nm missed the measured one by 4 percentage points in the median, but by 19 to 28 in copper, TiN and AuAl₂, and in an earlier test by 38 in VN."}, "notes": ["The spectrum is that of independent particles, without local fields or spin–orbit coupling. The free electrons' damping isn't calculated, but taken as 0.1 eV. The transitions between bands are smeared by 0.1 eV, and their lifetimes, which would smooth peaks and dips, are left out.", "A reflectance is a flat surface's at normal incidence, and the colour is that of its mirror reflection in daylight. They and ε are means over polarisations. The film is free-standing and has that mean ε, and the sunlight is AM1.5G. The sphere is far smaller than the wavelength, and a value for a range is a mean over photon energy.", "r²SCAN puts the filled d bands of Cu too high, so any transitions from them begin too low, in a true metal by some tenths of an eV.", "The lowest plasmon is taken as the first energy at which ε₁ rises through zero with an ε₂ under 2, or under 5 if that zero is sharp. The strongest peak of energy loss can lie far higher. Over 8 eV ε₁ often grazes zero, so the plasmon can be many eV wide, and another zero could have counted. Its energy hasn't been tested against measurement."], "values": {"unscreened_plasma_energy_of_free_electrons_eV": 4.65, "least_unscreened_plasma_energy_over_polarisations_eV": 4.34, "polarisation_of_plasmon_and_onset": "none, as they are those of the mean ε", "lowest_plasmon_eV": 12.73, "interband_onset_eV": null, "reflectance_percent": {"450 nm": 47, "550 nm": 44, "633 nm": 43, "650 nm": 43}, "permittivity_at_633_nm": {"ε1": 5.8, "ε2": 14}, "interband_ε2": {"0.5 eV": 30, "0.75 eV": 18, "1 eV": 7.7, "1.25 eV": 8.8, "1.5 eV": 13, "2 eV": 13, "3 eV": 16, "5 eV": 8.3}, "colour_CIELAB": {"L*": 72, "a*": -1, "b*": -3, "C*": 3}, "sunlight_absorbed_by_an_opaque_piece_percent": 50, "daylight_through_a_10_nm_film_percent": 29, "width_of_hyperbolic_range_eV": 0.0, "absorption_of_a_small_sphere_in_water_um2_per_um3": {"400 to 700 nm": 13, "700 to 1350 nm": 9.1}, "mean_interband_ε2_from_800_to_2500_nm": 14}, "structure": {"cell": {"a": 4.382, "c": 10.179}, "sites": [["Ba", "2a", 0, 0, 0], ["Cu", "2c", 0, 0.5, 0.25], ["Zn", "2d", 0, 0.5, 0.75], ["Si", "4e", 0, 0, 0.3779]], "relaxed_in": "r²SCAN", "starting_structure": "a calculated one from the Alexandria database"}, "ground_state": {"method": "r²SCAN", "program": "dft", "energy_above_hull_meV_per_atom": 49, "magnetic_order": "none"}, "notes_on_the_results": {"notes": ["The free electrons' plasma energy is 4.65 eV (4.8 across c and 4.3 along c). The mean ε₁ first rises through zero at 1.18 eV, but with an ε₂ of 9.1 that is too damped to count as a plasmon. The lowest zero that is sharp, or has little loss, is the plasmon at 12.73 eV.", "Up to 8 eV, the mean ε₂ of the transitions between bands has local peaks of 30 at 0.5 eV and 16 at 2.7 eV. It is already over 1 at 0.3 eV, the lowest energy that is looked at, so no onset is given. A clear window, in which it stays under 1 just above the plasmon, is looked for only where the plasmon lies under 5 eV.", "At 633 nm, by axis, ε is 7.2 + 12i across c and 2.8 + 18i along c. Depending on the polarisation, it reflects 39% across c and 50% along c, a contrast of 11 points.", "Between 0.5 and 5 eV, a small sphere of it in water absorbs with its most prominent peak at 1.18 eV, where its cross-section for each volume is 14 μm² per μm³ and ε is −3.7 + 7.2i for the polarisation that absorbs most. By 5 eV that cross-section has risen further, to 65. The sphere's plasmon needs ε₁ near −3.5 and a small ε₂.", "From 1.06 eV to 1.27 eV, ε₁ is negative for one polarisation and positive for another, and that is the widest of several such stretches. But to count as hyperbolic it has to be larger in size than ε₂ in both, and no such range is 0.05 eV wide. Within that stretch it comes nearest at 1.17 eV, where ε is −4.2 + 7.2i across c and 6.4 + 12i along c."]}, "run_times": {"this_property": ["r²SCAN single point with independent-particle optics (5 atoms, 600 k-points, 59 bands, k·p interpolation between the k-points): 44 s on 4 vCPUs (AMD EPYC)."]}}